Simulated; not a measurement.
{"formula": "CaMg(AsO4)F", "space_group": "C2/c", "property": "point defect", "of": {"defect": "Mn on Mg's site"}, "method": {"name": "HSE06 supercell at one k-point, with the atoms held where r²SCAN left them after a search in PBEsol, and corrected for its size", "program": "VASP 6.6.1, with our DFT code for the band gap and the permittivities, and pydefect 0.10.1 for the correction", "known_error": "Twelve levels of V to Ni in five semiconductors, none an oxide or halide, lay 0.2 eV too near the valence band on average and up to 0.75."}, "notes": ["Charges from +3 to −1 were calculated, in a supercell of 80 atoms whose images lie 10.0 Å apart. There, at one mean-value k-point, away from Γ, VASP relaxed 27 defect structures with PBEsol, and then, with r²SCAN, the best at each charge that the defect held. A relaxation stops, often at its first step in the second functional, once it is predicted to gain under 4 meV more in the first or 8 meV in the second, and that gain is counted. One that runs out of steps may have up to 50 meV left. The size correction (after Kumagai and Oba) uses a static permittivity of 7.9 to 15.1 by axis.", "Where Mn has a partly filled d or f shell, its levels are less sure, since its structures and spins are r²SCAN's, and a hybrid too can misplace such a shell.", "Only the nearest neighbours are listed, so longer bonds may be left out.", "The remaining notes are on the crystal's structure and ground state.", "The gap in r²SCAN is typically 20 to 30% too narrow, by our tests."], "caution": "Some of these results are doubtful; see the notes after them.", "values": {"host_band_gap_eV": 6.32, "stable_charges": [2, 1, 0], "transition_levels": [{"charges": "+2/+1", "above_valence_band_eV": 1.15, "below_conduction_band_eV": 5.17}, {"charges": "+1/0", "above_valence_band_eV": 2.69, "below_conduction_band_eV": 3.62}]}, "structure": {"cell": {"a": 6.698, "b": 8.944, "c": 7.066, "beta": 113.42}, "sites": [["Ca", "4e", 0, 0.3322, 0.25], ["Mg", "4a", 0, 0, 0], ["As", "4e", 0, 0.6787, 0.25], ["O", "8f", 0.1133, 0.2151, 0.6203], ["O", "8f", 0.179, 0.438, 0.9231], ["F", "4e", 0, 0.0818, 0.25]], "relaxed_in": "r²SCAN", "starting_structure": "a measured one from the Crystallography Open Database"}, "ground_state": {"method": "r²SCAN", "program": "our DFT code", "energy_above_hull_meV_per_atom": 0, "magnetic_order": "none"}, "notes_on_the_results": {"notes": ["VASP then ran HSE06 on three of the defect's structures and on the perfect cell, with the atoms held. Those are the states that were stable in r²SCAN or might become so, and the hybrid hasn't tested any other charge. The valence-band top is the perfect cell's highest level, moved by r²SCAN's step from its k-point to the true top, and the gap of 6.3 eV is HSE06's by our DFT code.", "As the Fermi level rises through the gap, the defect's charge goes from +2 to +1, then 0. (+2/+1) lies 1.15 eV above the valence-band top and 5.17 eV below the conduction-band bottom. (+1/0) lies 2.69 eV above the valence-band top and 3.62 eV below the conduction-band bottom. No negative state was found to be stable in the gap.", "Counting from the valence-band top, the study from r²SCAN's energies, in the same gap, has (+2/+1) at 1.80 eV; (+1/0) at 3.06 eV.", "At a charge of +2, with three unpaired electrons and 97% of the atoms' spin on one Mn, it has 2 F at 1.83 Å and 4 O at 1.89 to 1.92 Å, where Mg had 2 F at 1.91 Å and 4 O at 2.07 to 2.12 Å. At a charge of +1, with four unpaired electrons and 95% of the atoms' spin on one Mn, it has 4 O at 1.92 to 2.07 Å and 2 F at 1.97 Å, where Mg had 2 F at 1.91 Å and 4 O at 2.07 to 2.12 Å. At a charge of 0, with five unpaired electrons and 96% of the atoms' spin on one Mn, it has 2 F at 2.02 Å and 4 O at 2.13 to 2.18 Å, where Mg had 2 F at 1.91 Å and 4 O at 2.07 to 2.12 Å.", "HSE06 often makes so wide a gap too narrow, by a few tenths of an eV or, in the widest, by over 2 eV, so levels may lie further from one edge or both than is given, and one just inside the true gap may be missed."]}, "run_times": {"this_property": ["Our DFT code, r²SCAN single point (16 atoms, 48 k-points): 9 s on 4 vCPUs (AMD EPYC).", "Our DFT code, HSE06 single point (16 atoms, 30 k-points): 32 s on 16 vCPUs (AMD EPYC).", "Our DFT code, r²SCAN single point with band energies (16 atoms, 120 k-points, bands at 4 k-points): 16 s on 4 vCPUs (AMD EPYC).", "Our DFT code, r²SCAN DFPT Γ-point phonons, permittivity and Born charges with their ground state (16 atoms, 48 k-points, further k-points of its own for the field's response): 23 s on 16 vCPUs (AMD EPYC).", "pydefect, finite-size charge corrections, 29 runs: 2 to 4 s each on 4 vCPUs, summing to 66 s.", "Its runs, timed or not, include those on the perfect crystal, and the semilocal search for the defect's structures."]}}